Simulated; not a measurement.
{"formula": "Ca2LaPd4Ga2", "space_group": "C2/m", "property": "Bader charges", "method": {"name": "r²SCAN, with Bader's analysis of the density", "program": "our DFT code", "known_error": "In our tests on over 100 crystals, our DFT code's and VASP's mean charges of an element differed by 0.01 e in the median, and by about 0.3 e at most, in perchlorates, where our DFT code's match a calculation with all the electrons."}, "notes": ["Sites are numbered by element in the order of the structure's list, and are given only where an element's atoms differ by 0.05 e or more.", "A Bader charge is not an oxidation state: in a salt it's usually smaller, and in an alloy it also counts how the atoms share the space.", "Our own script averages the atoms' charges, and gives any maximum of the density on a bond between two like atoms of a non-metal or metalloid to those atoms.", "Electrons between the atoms, as in an electride, count as an atom's unless the density has a maximum there."], "structure": {"cell": {"a": 10.373, "b": 4.3, "c": 8.669, "beta": 99.08}, "sites": [["Ca", "4i", 0.3763, 0, 0.6089], ["La", "2a", 0, 0, 0], ["Pd", "4i", 0.0897, 0, 0.6407], ["Pd", "4i", 0.282, 0, 0.9117], ["Ga", "4i", 0.32, 0, 0.2196]], "relaxed_in": "r²SCAN", "starting_structure": "a calculated one from the Open Quantum Materials Database"}, "values": {"mean_charges_e": {"Ca": 1.36, "La": 1.54, "Pd": -1.06, "Ga": -0.02}, "charges_of_unlike_sites_e": {"Pd1": -1.18, "Pd2": -0.93}, "mean_basin_volumes_Å3": {"Ca": 14.4, "La": 23.1, "Pd": 24.8, "Ga": 19.9}}, "ground_state": {"method": "r²SCAN", "program": "our DFT code", "energy_above_hull_meV_per_atom": 36, "magnetic_order": "none"}, "run_times": {"this_property": ["Our DFT code, r²SCAN single point with Bader charges (9 atoms, 480 k-points): 15 s on 16 vCPUs (AMD EPYC)."]}}